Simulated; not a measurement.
{"formula": "LiCuF3", "space_group": "Cc", "property": "magnetic ground state among collinear orders", "method": {"name": "r²SCAN+U (U = 3 eV on Cu)", "program": "dft", "known_error": "It can choose the wrong order, or give one to a crystal that really has none, and on three antiferromagnets of divalent Cu in our tests, r²SCAN with a U made the strongest coupling 1.3 to 1.9 times the measured one. Its competing phases and elements may have used any of our builds. Put on one zero, their energies agreed within 0.13 meV per atom in nine of ten, but about one magnetic run in fifty ended in another state."}, "notes": ["The moments are spins alone, and a site's is that within a sphere whose radius is about 0.4 of its atom's shortest bond.", "A label such as F1 counts that element's sites, in the structure's order.", "In our tests on five chlorides and bromides, the gap in r²SCAN with a U was up to 1.5 eV too narrow. We have tested no fluoride, whose gap may be several eV too narrow.", "With a U, an order of the d orbitals can distort a crystal far more than it really does."], "caution": "Some of these results are doubtful; see the notes after them.", "values": {"magnetic_order": "antiferromagnetic", "kind_of_order_is_decided_in_this_method": true, "net_moment_μB_per_formula_unit": 0.0, "site_moments_μB": {"Cu": [0.8, -0.8], "F1": [0.05, -0.05], "F2": [0.05, -0.05]}, "list_of_orders": [{"order": "the ground state's order (spins opposed in all of the Cu–Cu pairs at 3.61 Å, none at 3.78 Å and none at 3.82 Å)", "energy_meV_per_magnetic_atom": -6.3}, {"order": "spins opposed in all of the Cu–Cu pairs at 3.61 Å, half at 3.78 Å and half at 3.82 Å", "energy_meV_per_magnetic_atom": -4.9}, {"order": "spins opposed in all of the Cu–Cu pairs at 3.61 Å, all at 3.78 Å and all at 3.82 Å", "energy_meV_per_magnetic_atom": -3.6}, {"order": "spins opposed in half of the Cu–Cu pairs at 3.61 Å, half at 3.78 Å and half at 3.82 Å", "energy_meV_per_magnetic_atom": -2.1}, {"order": "parallel spins", "energy_meV_per_magnetic_atom": 0}]}, "structure": {"cell": {"a": 8.855, "b": 5.028, "c": 5.718, "beta": 125.73}, "sites": [["Li", "4a", 0, 0.239, 0], ["Cu", "4a", 0.1977, 0.2533, 0.6106], ["F", "4a", 0.1061, 0.0371, 0.8473], ["F", "4a", 0.2599, 0.4211, 0.3102], ["F", "4a", 0.4462, 0.0929, 0.8394]], "relaxed_in": "r²SCAN+U (U = 3 eV on Cu)", "starting_structure": "a calculated one from the Alexandria database"}, "ground_state": {"method": "r²SCAN+U", "program": "dft", "energy_above_hull_meV_per_atom": 14}, "notes_on_the_results": {"notes": ["By their coarse meshes of k-points, the list's energies can be several meV off.", "The crystal's relaxation began in space group R3c with 10 atoms in the primitive cell, and didn't keep that symmetry.", "Spins are opposed in all of the Cu–Cu pairs at 3.60 Å and in none at 3.79 Å. The spins form alternating (100) layers, 3.6 Å apart.", "This is the lowest state found from 11 collinear starts. The list's distances and energies, per Cu, are from rougher runs with fewer k-points, on the structure relaxed from parallel spins. With the two compared states relaxed and with the full k-points, this state lies 6.7 meV per Cu below parallel spins. The list leaves out further states, from −2.1 up.", "The electrons with a U may settle in several states, and this is the lowest that a search found in this cell. The orbitals with a U have less symmetry than the starting structure, and the atoms were free to follow. A run that starts from free atoms' orbitals, with high parallel spins, ends instead in a metal. That lies 67 meV per atom above the lowest state that a search of the orbitals finds, with both on a starting guess that a learned potential had relaxed and DFT hadn't."]}}